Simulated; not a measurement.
{"formula": "Tl2SiSe3", "space_group": "P-1", "property": "dielectric response", "method": {"name": "r²SCAN perturbation theory for the field, and r²SCAN+rVV10 finite displacements for the vibrations, at 0 K", "program": "dft", "known_error": "In our tests against measurements, in r²SCAN, electronic permittivities of main-group and closed-shell compounds were typically 4% too high (65 crystals), and static ones under 20 were 4% off (85, mostly measured at room temperature)."}, "notes": ["The indices and the reflectance, at normal incidence, hold well below the gap and above the vibrations, and the polarisability is by Clausius and Mossotti's relation. A single permittivity is a mean over directions, and the single index and the reflectance follow from the mean electronic permittivity. The principal indices are listed lowest first, and the birefringence is their spread.", "Tensors have x along a and y in the plane of a and b, and a Born tensor is that of the atom at its site's listed position, with a row for each direction of the field. An element's sites are numbered in the structure's order.", "The listed frequencies are harmonic, at Γ and transverse, with each degenerate set given once. Stability away from Γ wasn't calculated.", "The values leave out spin–orbit coupling.", "The remaining notes are on the crystal's structure and ground state.", "The gap in r²SCAN+rVV10 is typically 20 to 30% too narrow, by our tests."], "values": {"static_permittivity": 19.5, "electronic_permittivity": 7.5, "ionic_permittivity": 12.0, "refractive_index": 2.74, "principal_refractive_indices": [2.629, 2.66, 2.919], "birefringence": 0.29, "reflectance_below_the_gap": 0.216, "electronic_polarisability_Å3_per_formula_unit": 28.0, "static_permittivity_tensor": [[17.9, -3.9, -2.6], [-3.9, 19.7, -2.5], [-2.6, -2.5, 20.9]], "electronic_permittivity_tensor": [[7.09, 0.07, -0.49], [0.07, 7.08, -0.09], [-0.49, -0.09, 8.34]], "born_charges_e": [{"site": "Tl1", "mean": 2.09, "tensor": [[1.95, -0.15, -0.05], [-0.09, 2.05, -0.09], [-0.05, -0.06, 2.26]]}, {"site": "Tl2", "mean": 2.04, "tensor": [[1.73, -0.15, -0.38], [-0.13, 2.02, -0.18], [-0.44, -0.24, 2.39]]}, {"site": "Si", "mean": 2.39, "tensor": [[2.62, 0.61, -0.27], [0.37, 1.24, -0.05], [-0.37, 0.04, 3.33]]}, {"site": "Se1", "mean": -2.38, "tensor": [[-2.51, -0.07, -0.09], [-0.1, -1.76, -0.17], [0.37, -0.06, -2.86]]}, {"site": "Se2", "mean": -2.4, "tensor": [[-2.38, -0.14, 0.21], [-0.14, -2.12, 0.24], [-0.08, 0.12, -2.69]]}, {"site": "Se3", "mean": -1.75, "tensor": [[-1.41, -0.11, 0.58], [0.09, -1.42, 0.25], [0.57, 0.21, -2.42]]}], "infrared_active_frequencies_cm-1": [28, 40, 41, 43, 57, 71, 73, 81, 109, 132, 142, 217, 388, 411, 452], "permittivity_that_each_adds": [0.02, 2.23, 0.51, 3.98, 1.38, 1.12, 0.73, 0.77, 0.23, 0.38, 0.07, 0.01, 0.36, 0.04, 0.16], "other_optical_frequencies_cm-1": [27, 31, 34, 38, 41, 47, 49, 64, 81, 93, 110, 125, 138, 167, 232, 313, 442, 456], "highest_polar_longitudinal_frequency_cm-1": 468}, "structure": {"cell": {"a": 6.802, "b": 6.878, "c": 8.693, "alpha": 111.47, "beta": 91.04, "gamma": 112.92}, "sites": [["Tl", "2i", 0.0598, 0.3888, 0.1686], ["Tl", "2i", 0.3216, 0.2461, 0.6048], ["Si", "2i", 0.4537, 0.0681, 0.1814], ["Se", "2i", 0.1145, 0.984, 0.2299], ["Se", "2i", 0.2849, 0.7407, 0.59], ["Se", "2i", 0.4733, 0.7358, 0.9947]], "relaxed_in": "r²SCAN+rVV10", "starting_structure": "a calculated one from the Materials Project"}, "ground_state": {"method": "r²SCAN+rVV10", "program": "dft", "energy_above_hull_meV_per_atom": 0, "magnetic_order": "none"}, "notes_on_the_results": {"notes": ["Of the 12.0 that the ions add to the mean permittivity, 3.98 comes from the vibration at 43 cm⁻¹ (kinetic energy 57% Tl and 39% Se), 2.23 from that at 40 cm⁻¹ (71% Tl and 26% Se) and 1.38 from that at 57 cm⁻¹ (52% Se and 45% Tl). The polar vibrations' mean frequency, weighted by what each adds and taken over inverse squares, is 50 cm⁻¹.", "The lowest optical vibration's kinetic energy is 86% Tl and 14% Se, and the highest one's 86% Si and 14% Se.", "The structure's symmetry forbids piezoelectricity."]}, "run_times": {"this_property": ["r²SCAN+rVV10 finite-difference Γ-point phonons with their ground state (12 atoms, 48 k-points): 2.6 min on 16 vCPUs (AMD EPYC 9R14).", "r²SCAN DFPT permittivity and Born charges with their ground state (12 atoms, 48 k-points, further k-points of its own for the field's response): 3.3 min on 4 vCPUs (Intel Xeon 6975P-C).", "Together these used 55 vCPU-minutes."]}}